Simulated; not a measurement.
{"formula": "YTiNbO6", "space_group": "P2_1/c", "property": "band gap", "method": {"name": "HSE06, without phonons or spin–orbit coupling, but for the values that name the coupling", "program": "dft"}, "notes": ["Coordinates of k are in the reciprocal axes of the conventional cell."], "structure": {"cell": {"a": 5.179, "b": 14.642, "c": 5.572, "beta": 90.56}, "sites": [["Y", "4e", 0.2441, 0.0002, 0.2366], ["Ti", "4e", 0.1861, 0.6643, 0.1893], ["Nb", "4e", 0.3214, 0.1692, 0.6829], ["O", "4e", 0.0362, 0.0926, 0.5567], ["O", "4e", 0.0841, 0.5868, 0.4122], ["O", "4e", 0.1428, 0.2401, 0.3606], ["O", "4e", 0.3592, 0.7577, 0.3663], ["O", "4e", 0.4169, 0.0852, 0.9092], ["O", "4e", 0.4638, 0.5924, 0.0668]], "relaxed_in": "r²SCAN", "starting_structure": "a calculated one from the Materials Project"}, "values": {"band_gap_eV": 4.95, "gap_type": "direct", "valence_top_at": "Γ", "conduction_bottom_at": "Γ", "least_direct_gap_eV": 4.95, "band_gap_with_spin_orbit_eV": 4.95}, "ground_state": {"method": "r²SCAN", "program": "dft", "energy_above_hull_meV_per_atom": 7, "band_gap_eV": 3.77, "magnetic_order": "none"}, "notes_on_the_results": {"notes": ["The conduction bands are as low at the zone-boundary point k = (0, 0.5, 0), to within 0.01 eV.", "Spin–orbit coupling doesn't change the gap in r²SCAN on this structure, and so is taken not to change HSE06's."], "on_the_method": {"known_error": "In our tests on 35 oxides of early transition metals to which it gave over 4 eV, HSE06's gap was always wider than the measured one, mostly an edge of absorption, by 1.0 eV on average."}}, "run_times": {"this_property": ["HSE06 single point with band energies (36 atoms, 16 k-points, bands at 4 k-points): 39 s on 16 vCPUs (AMD EPYC).", "r²SCAN+SOC single point with band energies (36 atoms, 24 k-points, with a search for the band edges over many further k-points): 34 s on 16 vCPUs (AMD EPYC).", "Together these used 19 vCPU-minutes.", "Of these, the runs added for a study of the band edges with spin–orbit coupling (methods run: r²SCAN+SOC) used 9.1 vCPU-minutes.", "A calculation may also rest on runs that weren't added for it."]}}